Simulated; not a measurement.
{"step": "RuCp2* + H* → Ru(Cp)* + CpH*", "abbreviations": {"CpH": "cyclopentadiene, C5H6", "Cp": "cyclopentadienyl, C5H5"}, "face": "CsCl-type RuSi(110)", "about": "Part of a network of reactions for the thermal atomic layer deposition of RuSi on itself. The slab was cut from the crystal at rev-vdW-DF2's lattice (a = 2.931 Å), and is 6.3 Å thick, with its lowest 50% of atoms held and Ru and Si outermost. In rev-vdW-DF2 it had the lowest surface energy of 8 endings of 5 low-index faces that aren't polar, each in its smallest cell, at chemical potentials midway between those of the film's equilibria with its two neighbouring solids. In rev-vdW-DF2's tests of this slab with Cl, CO and an adatom, a finer k-mesh than the energies' moved an energy of adsorption by up to 0.03 eV (1.5%), a wider cell (where the site was the same) by 0.02 eV (1.1%), and more held layers by 0.04 eV (2.2%), where the percentages are of those energies' mean size. The film is taken to be this form of the crystal, though it may grow in another, or be amorphous.", "method": "Plane-wave PAW DFT in our DFT code. rev-vdW-DF2 made the structures and vibrations, from starts that learned potentials proposed, and r²SCAN+rVV10, optB88-vdW and RPBE are single points on those structures. optB88-vdW is close kin to rev-vdW-DF2, so their agreement shows little, and RPBE has no dispersion, so it binds large fragments too weakly. A star marks what is adsorbed. Each fragment is alone in its cell on a clean face, where a film that grows is crowded and rough. Energies are electronic, with no zero-point energy unless they say so. The slab is Ru56Si56, with its lowest 56 atoms held, in a cell of 1.70 nm² by 27.5 Å, with a dipole correction. Its k-mesh is 2×2 shifted for structures and 3×3 for energies, which are extrapolated from a Gaussian smearing of 0.2 eV. Each energy had a search for lower electronic states. rev-vdW-DF2's also tested for a magnet, and the other methods have spin only where it found one. Wavenumbers are with the slab held still, so by the reduced mass the stretch of a bond to one of its atoms is too low, by up to about half where that atom is much the lighter. Reactants and products are each at their lowest found, and apart, from runs that aren't among those timed here. For a metal complex that any cycle doses, a whole silane, H2, O2, O3 and N2O, that is only among the forms in which it lands from the gas. Atoms count as bonded within 1.22 times the sum of their covalent radii plus 0.1 Å, and hollows of different stacking aren't told apart.", "search": "The learned potential PET-MAD began 64 scans, and refined the lowest. Another learned potential climbed from 32 copies of the lowest tops. DFT tried 3 of the lowest paths, and a lower one may exist. Moves between sites and conformers are taken to be faster than the step. One calculator jumped between all these structures, which is the likely cause of any warning on its trajectory's energy.", "known_errors": ["Against 15 barriers of small molecules on Ru, Rh, Ir and NiAl, derived from measurements (three are those of functionals that match molecular beams, one of them RPBE), the mean absolute error was 0.41 eV (46% of the mean size) in rev-vdW-DF2, 0.50 (55%) in r²SCAN+rVV10, 0.35 (39%) in optB88-vdW and 0.16 (18%) in RPBE. On average rev-vdW-DF2 put the 7 from the gas 0.56 eV (77%) too low, the 5 splittings on the surface 0.29 eV (31%) too low and the 3 recombinations 0.28 eV (22%) too high. In rev-vdW-DF2, 29 differences between them of over 0.2 eV (0.87 on average) were 58% off, and 86% had the right sign. So rev-vdW-DF2 missed our pass mark (0.2 eV and 25%, with differences under 50% off and 85% right in sign). RPBE met it. Trends between faces are barely tested. No measured case had a halogen, a precursor or a large ligand, or was on Mo or a silicide.", "In all 26 whole reactions that were checked against tabulated enthalpies (of metal halides, carbonyls and RuO₄), all four methods put the way from the gaseous precursor to the film too far uphill, by a mean 1.6 to 1.9 eV a molecule (47% to 57% of the mean size). Their spread doesn't show this error, and how it's shared among the steps is unknown.", "A random 162 steps were searched again on PET-MAD alone, about three times as hard and from another seed. In rev-vdW-DF2 its top was over 0.1 eV lower (about 14% of a typical barrier) in 24, and that much higher in 11. Only 10 of the lower ones were converged saddles that lead to the products, and those were at most 0.5 eV lower.", "As a test of the program alone, VASP made r²SCAN+rVV10 single points on the same structures for 1099 steps of smaller fragments without spin. Its barriers differed from our DFT code's by a mean 0.004 eV (0.6% of their mean size), and by at most 0.03."], "outcome": "On the lowest proposed path DFT couldn't converge this step's saddle, so the barrier is only an estimate, which may be too high or too low. The top is no stationary point: DFT relaxed it with its reacting coordinates held where PET-MAD's path was highest, and with springs on any other bond within the adsorbate that was about to part. ", "reaction_energy_eV": {"rev-vdW-DF2": -1.2, "r²SCAN+rVV10": -1.22, "optB88-vdW": -1.11, "RPBE": -0.4, "range": "0.82 eV, 83% of their mean size (0.11 eV without RPBE)", "signs": "agree"}, "in_rev-vdW-DF2": {"apart": {"RuCp2*": "no bond to the slab", "H*": "H to 1 Ru", "Ru(Cp)*": "Ru to 2 Ru and 2 Si", "CpH*": "C to 1 Ru (×4)"}, "at_the_top": {"bonds_to_the_slab_Å": {"H22–Ru(s)": [1.65]}, "own_bonds_Å": {"Ru1–C2": 2.19, "Ru1–C4": 2.19, "C2–C4": 1.43, "Ru1–C6": 2.18, "C4–C6": 1.44, "Ru1–C8": 2.19, "C6–C8": 1.44, "Ru1–C10": 2.19, "C2–C10": 1.43, "C8–C10": 1.43, "Ru1–C12": 2.19, "Ru1–C14": 2.18, "C12–C14": 1.43, "Ru1–C16": 2.19, "C14–C16": 1.43, "Ru1–C18": 2.19, "C16–C18": 1.43, "Ru1–C20": 2.2, "C12–C20": 1.43, "C18–C20": 1.43}, "bader_charge_e": -0.12, "bader_charges_e": {"Ru1": 0.63, "C2": -0.1, "C4": -0.1, "C6": -0.1, "C8": -0.1, "C10": -0.12, "C12": -0.1, "C14": -0.1, "C16": -0.1, "C18": -0.12, "C20": -0.11}, "work_function_eV": {"clean": 5.13, "with_it": 4.67}, "d_band_centre_of_the_bonded_atoms_when_clean_eV": -1.32, "largest_move_of_a_slab_atom_Å": 0.07}}, "notes": ["RuCp2* is taken as it lands from the gas, with no full bond from its Ru to the slab. A form with one may be much lower, and may be the one in which it lands on another face.", "Whatever has over nine atoms other than H is in a wider cell than the rest. Each energy is taken against its own cell's clean slab."], "run_times": ["a search for a fragment's poses with the learned potential PET-MAD (133 atoms): 946 s on 16 vCPUs (AMD EPYC).", "a search for a step's saddles with the learned potential PET-MAD (134 atoms): 5,488 s on 16 vCPUs (AMD EPYC).", "rev-vdW-DF2 search for a saddle and its ends in our DFT code, with the learned potential PET-MAD choosing the steps (134 atoms): 6,395 s on 16 vCPUs (AMD EPYC).", "rev-vdW-DF2 relaxation of a slab in our DFT code (112 atoms): 51 s on 16 vCPUs (AMD EPYC).", "rev-vdW-DF2 single point on a slab in our DFT code, with a search for lower electronic states, 3 runs (112 to 134 atoms): 35 to 478 s each on 16 vCPUs (AMD EPYC).", "r²SCAN+rVV10 single point on a slab in our DFT code, with a search for lower electronic states, 2 runs (112 to 134 atoms): 280 to 295 s each on 16 vCPUs (AMD EPYC).", "optB88-vdW single point on a slab in our DFT code, with a search for lower electronic states, 2 runs (112 to 134 atoms): 94 to 97 s each on 16 vCPUs (AMD EPYC).", "RPBE single point on a slab in our DFT code, with a search for lower electronic states, 2 runs (112 to 134 atoms): 56 to 74 s each on 16 vCPUs (AMD EPYC).", "searches for saddles and their ends with a learned potential, and not DFT (134 atoms): 24 s on one shared H100.", "rev-vdW-DF2 force constants of an adsorbate by finite differences in our DFT code, 4 runs (134 atoms): 779 to 1,026 s each on 16 vCPUs (AMD EPYC)."]}